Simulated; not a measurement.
{"material": "amorphous SiO₂/largely crystalline HfO₂ with an oxide layer of 75% Mg and 25% Sc", "family": "dipole layers between amorphous silica and largely crystalline hafnia", "design": {"dopant": "Mg", "codopant": "Sc", "share": 25}, "added_cations_1e14_per_cm2": {"Mg": 5.44, "Sc": 1.81}, "method": "Learned potentials made this structure. NEP89 quenched the two films, and PET-MAD relaxed them, and then, with every mass set to 25 u, melted the middle of the stack at 5000 K, held it at 3200 K for 4.5 ps, cooled it to 1400 K in 9 ps and then to 100 K, and relaxed it. r²SCAN at 500 eV (PAW, Γ point, dipole correction) then relaxed it for up to 12 steps, towards 0.12 eV/Å. Atoms tagged 0 stayed where the potentials put them, and those tagged 2 moved as one body. The undoped stacks' and crystalline oxides' values were calculated beforehand in the DFT code, with the same PAW files. A threshold shift is the vacuum step of a blank, which is the same stack with a layer of HfO₂, less this stack's.", "check_against_measurements": "This method missed its check: for six elements, differences between mean shifts were 0.32 V off, where 0.25 was allowed and predicting no change gives 0.44. That supports a large change's direction, and not its size. The other quantities are unchecked. Measured with Sc alone, in other stacks: −0.05 V for a whole film of its oxide, with fixed charge taken out (Adachi et al., ECS Transactions 11(4), 157, 2007).", "limits": "There is no silicon channel, gate metal or fixed charge, and the layer was put at the interface by hand. The potentials have no explicit long-range electrostatics. PET-MAD's energies favour large dipoles more than r²SCAN's do, so it probably exaggerates differences between layers. The slab's free faces can set its gap. The melt's height is fixed by an assumed volume for each oxide, which the added thickness mostly repeats.", "note": "This is one small glass. Its step scatters from glass to glass by 0.6 to 1.2 V, depending on the layer, so only the mean of many is a prediction. A state's shares are as the DFT code divides it among the atoms, and another division would give other shares.", "zero_of_the_shifts": "The blank only adds HfO₂ to HfO₂, which should shift nothing, yet its vacuum step lies 0.26 ± 0.05 V from that of the stack with no layer, for an unknown cause. So the zero of these shifts is unsure by about that much, and those from the blank were mostly more negative than the measured ones.", "threshold_shift_of_all_cells_V": {"mean": -0.385, "standard_error": 0.079, "cells": 128, "mean_from_the_stack_with_no_layer": -0.121}, "r2SCAN": {"vacuum_step_hafnia_less_silica_eV": -0.789, "slab_gap_eV": 4.449, "highest_filled_state_shares": {"O": 0.95, "Si": 0.0, "Hf": 0.05, "Mg": 0.0, "Sc": 0.0}, "lowest_empty_state_shares": {"O": 0.41, "Si": 0.0, "Hf": 0.58, "Mg": 0.01, "Sc": 0.0}, "threshold_shift_V": 0.015, "largest_force_left_eV_per_angstrom": 0.094, "dopants": {"Mg": {"effective_coordination_number": 4.56, "oxygen_bond_angstrom": 2.041, "share_of_its_oxygens_on_Si": 0.54, "share_of_its_oxygens_on_Hf": 0.5}, "Sc": {"effective_coordination_number": 5.15, "oxygen_bond_angstrom": 2.08, "share_of_its_oxygens_on_Si": 0.4, "share_of_its_oxygens_on_Hf": 0.6}}, "Si_O_Si_bridges": 42, "oxygens_on_one_Si": 13, "O_O_bonds": 0}, "structure_from_the_learned_potentials": {"cell_angstrom": [10.5, 10.5, 28.0], "elements": "O O O O O O Si O O O O Si O Si O O O O O O Si Si O O O Si O O Si Si O O Si O O O Si Si O O O Si O Si O Si O O O O O Si Si Si O O Si Si O Si O Si O Si O O O Si O O O Si O O O Hf O O O Hf Hf Hf O O O Hf Hf O O O O O O O O O O O Hf O O Hf O Hf O Hf O O Hf Hf O O Hf O O Hf Hf Hf O O O O O Hf Hf Hf O O O O O O Hf O O O Hf Hf O O Hf Hf O O O Mg Mg O O Mg O O O Mg O Mg O Sc Sc O Mg", "tags": "10001101011011010100010001101011110100110100101110011000110110110010001012112222121121221212222111111221211221212112211222212111121221121112221211111111111111111", "positions_angstrom": [[10.323, 2.732, 11.306], [0.661, 9.747, 8.105], [6.392, 0.08, 5.84], [7.056, 6.276, 7.73], [1.35, 8.629, 12.691], [6.637, 4.413, 9.594], [3.548, 4.322, 8.352], [4.79, 5.348, 14.667], [1.014, 5.761, 5.482], [3.875, 8.773, 11.94], [4.544, 4.616, 12.102], [2.032, 4.522, 5.781], [7.57, 6.125, 12.066], [6.962, 9.583, 9.835], [0.21, 8.219, 5.987], [8.778, 2.146, 9.417], [8.786, 9.761, 6.83], [3.568, 5.253, 9.68], [6.623, 9.384, 8.255], [3.448, 2.837, 8.999], [7.683, 5.137, 8.661], [5.051, 9.852, 12.081], [4.848, 4.446, 7.383], [6.923, 8.059, 5.905], [3.56, 4.6, 5.129], [10.254, 6.3, 9.453], [7.296, 1.214, 14.263], [0.083, 6.417, 7.894], [1.693, 9.932, 9.374], [8.781, 2.547, 7.855], [7.3, 8.061, 10.283], [2.647, 6.497, 11.759], [4.832, 4.116, 13.683], [6.342, 3.623, 13.4], [0.452, 0.403, 5.727], [2.11, 3.928, 11.661], [10.4, 6.648, 6.284], [6.131, 1.59, 6.408], [0.61, 5.084, 10.036], [6.222, 9.181, 12.968], [1.228, 3.154, 5.332], [0.495, 4.204, 11.419], [7.602, 1.926, 6.967], [0.953, 1.858, 6.293], [9.994, 7.564, 10.498], [5.069, 4.354, 5.776], [8.694, 5.883, 9.712], [5.64, 10.163, 10.593], [8.83, 3.371, 14.006], [2.431, 1.623, 6.903], [10.278, 2.245, 7.347], [3.564, 1.274, 14.009], [8.855, 1.524, 10.947], [3.51, 1.493, 8.095], [5.62, 2.829, 5.456], [5.017, 1.381, 7.561], [8.372, 7.267, 11.2], [7.601, 2.553, 13.463], [8.871, 6.285, 5.797], [3.203, 5.074, 11.248], [0.956, 0.166, 10.6], [7.275, 6.494, 6.138], [9.512, 0.598, 12.297], [2.476, 8.097, 11.601], [2.263, 4.556, 7.393], [8.531, 4.134, 7.723], [8.214, 10.492, 10.361], [10.399, 9.663, 6.66], [6.222, 5.468, 5.384], [3.064, 0.186, 8.904], [2.07, 8.462, 10.045], [7.186, 9.444, 6.719], [5.645, 7.094, 16.903], [4.053, 10.297, 22.858], [7.788, 8.807, 15.104], [7.777, 7.494, 16.598], [9.289, 2.651, 20.857], [7.549, 7.857, 22.813], [7.555, 10.3, 22.861], [5.8, 3.898, 22.441], [2.48, 3.01, 18.744], [7.552, 1.24, 21.336], [0.399, 6.696, 14.997], [7.567, 1.468, 19.21], [4.051, 2.604, 22.808], [5.919, 3.066, 18.806], [4.055, 6.485, 21.335], [9.302, 0.121, 21.047], [7.911, 6.168, 15.027], [4.05, 5.048, 22.866], [0.654, 9.269, 18.851], [2.295, 2.644, 20.856], [0.556, 5.044, 22.871], [9.297, 7.898, 20.855], [5.804, 0.122, 21.044], [4.177, 4.036, 18.714], [0.176, 4.208, 15.764], [0.49, 1.489, 19.187], [0.122, 0.127, 17.517], [0.912, 9.808, 15.885], [3.649, 9.353, 18.235], [5.805, 9.15, 22.433], [5.798, 2.648, 20.853], [3.881, 6.336, 16.145], [7.55, 5.049, 22.87], [9.35, 2.913, 18.752], [8.882, 9.55, 17.545], [0.546, 2.602, 22.811], [9.299, 3.899, 22.445], [5.534, 8.154, 18.695], [5.804, 5.369, 21.051], [2.422, 1.86, 17.097], [7.552, 6.488, 21.341], [2.609, 4.772, 16.546], [4.0, 6.9, 19.204], [2.306, 9.147, 22.433], [0.556, 6.482, 21.338], [4.235, 0.568, 17.306], [2.089, 7.259, 16.964], [2.311, 7.894, 20.849], [7.545, 2.606, 22.813], [4.059, 7.855, 22.806], [9.304, 5.372, 21.058], [2.219, 8.054, 18.825], [4.052, 1.236, 21.333], [0.717, 5.677, 17.161], [5.809, 1.917, 17.171], [4.019, 1.494, 19.197], [5.994, 9.829, 17.621], [0.561, 7.853, 22.805], [7.437, 7.515, 18.785], [2.304, 5.366, 21.048], [9.303, 9.151, 22.438], [0.725, 6.61, 19.188], [7.659, 4.018, 18.588], [0.554, 10.294, 22.864], [9.587, 5.171, 14.405], [1.509, 8.272, 14.798], [9.47, 6.707, 17.252], [2.3, 0.118, 21.045], [0.551, 1.234, 21.338], [2.302, 3.898, 22.441], [0.6, 4.016, 18.459], [5.805, 7.897, 20.849], [9.293, 1.696, 17.148], [7.156, 7.382, 13.624], [1.908, 3.12, 15.568], [1.969, 1.473, 13.814], [8.748, 8.298, 12.479], [0.913, 1.348, 12.205], [3.975, 0.439, 15.314], [3.358, 7.67, 14.802], [4.387, 0.719, 12.708], [6.678, 4.422, 11.453], [3.916, 2.91, 14.254], [10.231, 9.321, 11.536], [7.686, 2.38, 11.792], [7.981, 10.005, 13.56], [7.505, 0.611, 17.366], [10.384, 5.133, 12.563], [9.501, 8.013, 18.883]]}, "structure_after_r2SCAN": {"cell_angstrom": [10.5, 10.5, 28.0], "elements": "O O O O O O Si O O O O Si O Si O O O O O O Si Si O O O Si O O Si Si O O Si O O O Si Si O O O Si O Si O Si O O O O O Si Si Si O O Si Si O Si O Si O Si O O O Si O O O Si O O O Hf O O O Hf Hf Hf O O O Hf Hf O O O O O O O O O O O Hf O O Hf O Hf O Hf O O Hf Hf O O Hf O O Hf Hf Hf O O O O O Hf Hf Hf O O O O O O Hf O O O Hf Hf O O Hf Hf O O O Mg Mg O O Mg O O O Mg O Mg O Sc Sc O Mg", "tags": "10001101011011010100010001101011110100110100101110011000110110110010001012112222121121221212222111111221211221212112211222212111121221121112221211111111111111111", "positions_angstrom": [[10.4, 2.698, 11.236], [0.661, 9.747, 8.105], [6.392, 0.08, 5.84], [7.056, 6.276, 7.73], [1.571, 8.696, 12.591], [6.649, 4.404, 9.595], [3.548, 4.322, 8.352], [5.124, 5.156, 14.856], [1.014, 5.761, 5.482], [4.042, 8.702, 11.669], [4.612, 4.772, 12.163], [2.032, 4.522, 5.781], [7.574, 6.173, 12.023], [7.019, 9.604, 9.808], [0.21, 8.219, 5.987], [8.79, 2.133, 9.406], [8.786, 9.761, 6.83], [3.636, 5.25, 9.677], [6.623, 9.384, 8.255], [3.448, 2.837, 8.999], [7.683, 5.137, 8.661], [5.036, 9.941, 11.908], [4.848, 4.446, 7.383], [6.923, 8.059, 5.905], [3.56, 4.6, 5.129], [10.285, 6.255, 9.443], [7.603, 1.309, 14.386], [0.083, 6.417, 7.894], [1.717, 9.898, 9.328], [8.781, 2.547, 7.855], [7.312, 8.071, 10.247], [2.651, 6.5, 11.698], [4.951, 4.128, 13.688], [6.373, 3.505, 13.25], [0.452, 0.403, 5.727], [2.19, 3.923, 11.614], [10.4, 6.648, 6.284], [6.131, 1.59, 6.408], [0.648, 4.999, 9.916], [6.199, 9.38, 12.865], [1.228, 3.154, 5.332], [0.574, 4.172, 11.326], [7.602, 1.926, 6.967], [0.953, 1.858, 6.293], [10.053, 7.522, 10.477], [5.069, 4.354, 5.776], [8.712, 5.877, 9.704], [5.719, 10.314, 10.484], [8.883, 3.576, 13.836], [2.431, 1.623, 6.903], [10.278, 2.245, 7.347], [3.53, 1.358, 13.814], [8.956, 1.467, 10.906], [3.51, 1.493, 8.095], [5.62, 2.829, 5.456], [5.017, 1.381, 7.561], [8.406, 7.274, 11.14], [7.737, 2.597, 13.433], [8.871, 6.285, 5.797], [3.272, 5.093, 11.248], [1.006, 0.112, 10.564], [7.275, 6.494, 6.138], [9.653, 0.551, 12.236], [2.587, 8.088, 11.458], [2.263, 4.556, 7.393], [8.531, 4.134, 7.723], [8.315, 10.446, 10.328], [10.399, 9.663, 6.66], [6.222, 5.468, 5.384], [3.064, 0.186, 8.904], [2.108, 8.406, 9.92], [7.186, 9.444, 6.719], [5.933, 7.345, 16.609], [4.323, 10.767, 22.347], [7.88, 9.001, 14.84], [7.985, 7.714, 16.32], [9.56, 3.12, 20.345], [7.819, 8.327, 22.301], [7.825, 10.769, 22.349], [6.07, 4.368, 21.929], [2.791, 3.47, 18.148], [7.822, 1.709, 20.824], [0.697, 6.749, 14.726], [7.855, 1.899, 18.655], [4.321, 3.074, 22.296], [6.274, 3.439, 18.238], [4.326, 6.954, 20.823], [9.572, 0.59, 20.535], [8.024, 6.349, 14.818], [4.32, 5.517, 22.355], [0.904, 9.693, 18.518], [2.566, 3.114, 20.344], [0.826, 5.514, 22.359], [9.567, 8.368, 20.344], [6.074, 0.591, 20.532], [4.596, 4.56, 17.917], [0.149, 4.387, 15.655], [0.699, 1.842, 18.7], [0.474, 0.468, 17.082], [1.446, 9.794, 15.739], [3.964, 9.779, 17.979], [6.075, 9.619, 21.921], [6.068, 3.117, 20.341], [4.211, 6.243, 16.272], [7.82, 5.519, 22.359], [9.611, 3.225, 18.209], [9.202, 9.92, 17.067], [0.816, 3.072, 22.3], [9.569, 4.369, 21.934], [5.786, 8.557, 18.264], [6.074, 5.838, 20.539], [2.562, 2.054, 16.718], [7.822, 6.957, 20.829], [2.649, 4.779, 16.365], [4.232, 7.251, 18.658], [2.576, 9.616, 21.922], [0.826, 6.951, 20.826], [4.549, 0.903, 16.925], [2.408, 7.356, 16.654], [2.582, 8.363, 20.337], [7.815, 3.076, 22.302], [4.329, 8.325, 22.295], [9.574, 5.842, 20.547], [2.446, 8.495, 18.335], [4.322, 1.705, 20.822], [0.884, 5.948, 16.904], [6.083, 2.251, 16.636], [4.338, 2.046, 18.676], [6.286, 10.189, 17.164], [0.831, 8.322, 22.293], [7.711, 7.887, 18.442], [2.574, 5.836, 20.536], [9.573, 9.62, 21.927], [0.963, 7.054, 18.747], [7.964, 4.413, 17.956], [0.824, 10.763, 22.352], [9.675, 5.365, 14.24], [1.992, 8.213, 14.662], [9.714, 7.028, 16.906], [2.57, 0.588, 20.533], [0.821, 1.704, 20.826], [2.572, 4.368, 21.929], [0.858, 4.379, 18.242], [6.075, 8.366, 20.337], [9.633, 1.982, 16.601], [7.083, 7.52, 13.503], [1.836, 3.24, 15.244], [1.927, 1.595, 13.752], [8.775, 8.334, 12.383], [0.996, 1.312, 12.107], [4.124, 0.492, 15.011], [3.773, 7.42, 14.633], [4.172, 0.744, 12.431], [6.658, 4.514, 11.447], [3.904, 2.967, 14.055], [10.365, 9.244, 11.553], [7.774, 2.187, 11.821], [8.023, 10.124, 13.304], [7.827, 0.935, 16.662], [10.456, 5.171, 12.395], [9.76, 8.469, 18.424]]}, "run_times": ["melt and quench of 2 cells with the learned potential PET-MAD, 64 runs (161 atoms): 1,972 to 5,791 s each on 4 vCPUs (AMD EPYC, Intel Xeon).", "r²SCAN relaxation, 128 runs (161 atoms): 85 to 767 s each on 16 vCPUs (AMD EPYC, Intel Xeon).", "HSE06 single point, 4 runs (161 atoms): 411 to 1,130 s each on 16 vCPUs (AMD EPYC, Intel Xeon)."]}